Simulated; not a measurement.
{"material": "Pm-3m RuAl(110) on P6/mmm LaGa₂(10-11)", "family": "joints between two conductors", "design": {"substrate": "LaGa2", "film": "RuAl", "fit": 1}, "method": "One abrupt interface between two stoichiometric slabs in vacuum, at 0 K, with the film strained to the substrate. Indices are on the axes of each space group's standard setting. Each crystal was relaxed beforehand in r²SCAN+rVV10 in VASP. The learned potential PET-MAD ranked its faces and endings, and with D3 chose the arrangement, and but for magnetic metals and some other magnets set the film's thinning and inner displacements and each slab's far face, which DFT holds as they are. r²SCAN+rVV10 in our DFT code (PAW, 480 eV, dipole correction) relaxed up to 6 Å on each side of the interface, and the same atoms of each slab alone, for up to three pairs of endings. The values are those of the pair with the highest work of separation less the cost of its two cuts, which is the potential's less what the bare slabs gain in DFT.", "check_against_measurements": {"summary": "The works were compared with published values for 30 pairs. The 6 pairs of solid elements, whose values rest on estimated surface energies, were 0.27 J/m² off (root mean square), but the 24 of a metal on a carbide, nitride or boride, mostly measured as liquid drops and then raised by 28% (the median by which the solid metals' calculated surface energies exceed their liquids' measured surface tensions), were 1.3 J/m² too high on average, and their differences hardly beat predicting none (1.15 against 1.26 J/m²). The work functions of 41 faces, nearly all of elements, were 0.31 eV off, and 0.11 eV too low on average. Works between other compounds, and the distance, are unchecked. About a fifth of the library was added after this comparison: most of its magnets, ordered alloys and semimetals, every crystal of over 24 atoms, and those with Pr, Nd or a noble gas.", "properties": {"work of separation": {"bar": "missed, with an error in a change of 1.18 J/m², against a bar of 0.45 and 1.44 for predicting no change", "least_change_taken_as_resolved": "1.45 J/m²"}, "contact potential": {"bar": "missed, with an error in a change of 0.41 eV, against a bar of 0.30 and 0.82 for predicting no change", "least_change_taken_as_resolved": "0.45 eV"}}}, "warnings": ["Nothing tests how far the two crystals would react in time, or whether this interface could be grown. Other faces, endings or oxygen contents can give very different values."], "substrate": {"formula": "LaGa2", "space_group": "P6/mmm", "lattice_lengths_A": [4.283, 4.283, 4.457], "face": "(10-11)", "cells_in_the_ending": 1, "outer_planes_before_relaxing": "Ga, La at 0.5 Å, Ga at 1.0 Å, Ga at 2.9 Å", "on_the_relaxed_bare_face": "each element's outermost atom lies at a depth of 0.0 Å for Ga and 0.3 Å for La", "bare_work_function_eV": 3.69}, "film": {"formula": "RuAl", "space_group": "Pm-3m", "lattice_lengths_A": [2.979, 2.979, 2.979], "face": "(110)", "cells_in_the_ending": 1, "outer_planes_before_relaxing": "RuAl, RuAl at 2.1 Å", "on_the_relaxed_bare_face": "each element's outermost atom lies at a depth of 0.0 Å for Al and 0.0 Å for Ru", "note": "The lattice lengths are the unstrained crystal's, and the bare levels the strained film's.", "bare_work_function_eV": 4.82}, "fit": "4 cells of RuAl(110) on 2 of LaGa₂(10-11), with [1-10] along [1-210], in 49.7 Å² and 78 atoms; the film is strained by +1.7% and −2.7% in the plane and +0.8% along its normal", "values": {"work_of_separation_J_per_m2": 2.9, "shortest_distance_across_A": 2.54, "contact_potential_eV": 1.13}, "standard_errors": {}, "definitions": {"work_of_separation_J_per_m2": "The energy to part the interface into two relaxed slabs, with the film still strained.", "shortest_distance_across_A": "The shortest distance between an atom of the substrate and one of the film.", "contact_potential_eV": "The film's work function less the substrate's, on the bare faces that join."}, "search": ["the learned potential PET-MAD, with D3's dispersion, relaxed 32 placings, and has a work of separation of 3.04 J/m² for this one", "LaGa₂ ends, before relaxing and in one cell of its face, in Ga, La at 0.5 Å, Ga at 1.0 Å, Ga at 2.9 Å", "RuAl ends, before relaxing and in one cell of its face, in RuAl, RuAl at 2.1 Å"], "other_endings": [], "bonding": "shortest distance across 2.54 Å (Al–Ga, the film's atom first); contacts within 1.17 times their covalent radii and 0.7 Å of both atoms' shortest: Al–Ga 4.0 per nm² at 2.54–2.57 Å, Ru–Ga 12.1 per nm² at 2.62–2.93 Å, Ru–La 6.0 per nm² at 2.85–3.28 Å, Al–La 4.0 per nm² at 3.03–3.04 Å", "structure": {"cell_A": [[4.283, 0.0, 0.0], [0.0, 11.597, 0.0], [0.0, 0.0, 38.4]], "symbols": "Ga La Ga Ga La Ga Ga La Ga Ga La Ga Ga La Ga Ga La Ga Ga La Ga Ga La Ga Ga La Ga Ga La Ga Ru Al Ru Al Ru Al Ru Al Ru Al Ru Al Ru Al Ru Al Ru Al Ru Al Ru Al Ru Al Ru Al Ru Al Ru Al Ru Al Ru Al Ru Al Ru Al Ru Al Ru Al Ru Al Ru Al Ru Al", "substrate_atoms": 30, "positions_from_the_learned_potential_A": [[2.14, 4.11, 6.93], [4.28, 1.9, 7.18], [4.28, 5.2, 7.59], [2.14, 1.16, 9.44], [2.15, 4.47, 10.09], [4.28, 1.97, 10.43], [4.28, 3.56, 12.34], [2.14, 1.05, 12.82], [2.14, 4.35, 13.29], [4.26, 0.18, 15.14], [0.03, 3.48, 15.67], [2.12, 1.08, 16.04], [2.05, 2.48, 18.23], [4.27, 0.11, 18.34], [4.11, 3.57, 18.83], [4.28, 9.91, 6.93], [2.14, 7.7, 7.18], [2.14, 10.99, 7.59], [4.28, 6.96, 9.44], [0.0, 10.27, 10.09], [2.14, 7.77, 10.43], [2.14, 9.35, 12.34], [4.28, 6.85, 12.82], [0.0, 10.15, 13.29], [2.16, 5.96, 15.16], [2.12, 9.27, 15.66], [0.02, 6.88, 16.05], [0.07, 8.32, 18.22], [2.23, 5.94, 18.4], [2.27, 9.43, 18.84], [0.92, 5.04, 31.47], [3.06, 6.49, 31.46], [3.07, 5.04, 29.36], [0.92, 6.49, 29.38], [0.92, 5.04, 27.27], [3.07, 6.49, 27.25], [3.08, 5.04, 25.13], [0.93, 6.49, 25.16], [0.95, 5.04, 23.06], [3.07, 6.49, 23.01], [3.13, 5.0, 20.84], [0.89, 6.52, 21.07], [0.92, 7.94, 31.47], [3.06, 9.39, 31.46], [3.07, 7.94, 29.36], [0.92, 9.38, 29.38], [0.92, 7.94, 27.27], [3.07, 9.38, 27.25], [3.07, 7.94, 25.14], [0.92, 9.38, 25.17], [0.93, 7.95, 23.06], [3.05, 9.37, 22.99], [3.06, 7.91, 20.77], [0.85, 9.39, 21.01], [0.92, 10.84, 31.47], [3.06, 0.69, 31.46], [3.07, 10.83, 29.36], [0.92, 0.69, 29.38], [0.92, 10.83, 27.27], [3.07, 0.69, 27.25], [3.06, 10.83, 25.14], [0.92, 0.68, 25.18], [0.9, 10.83, 23.08], [3.06, 0.69, 23.02], [3.01, 10.82, 20.86], [0.94, 0.72, 21.11], [0.92, 2.14, 31.47], [3.06, 3.59, 31.46], [3.07, 2.14, 29.36], [0.92, 3.59, 29.38], [0.92, 2.14, 27.27], [3.07, 3.59, 27.25], [3.07, 2.14, 25.14], [0.93, 3.6, 25.18], [0.93, 2.14, 23.09], [3.08, 3.57, 23.0], [3.08, 2.1, 20.75], [1.01, 3.56, 21.05]], "relaxed_positions_A": [[2.14, 4.11, 6.93], [4.28, 1.9, 7.18], [4.28, 5.2, 7.59], [2.14, 1.16, 9.44], [2.15, 4.47, 10.09], [4.28, 1.97, 10.43], [4.28, 3.56, 12.34], [2.14, 1.05, 12.82], [2.14, 4.35, 13.29], [4.29, 0.15, 15.15], [0.01, 3.4, 15.72], [2.14, 0.94, 16.13], [2.09, 2.44, 18.21], [4.28, -0.0, 18.43], [4.16, 3.46, 18.92], [4.28, 9.91, 6.93], [2.14, 7.7, 7.18], [2.14, 10.99, 7.59], [4.28, 6.96, 9.44], [0.0, 10.27, 10.09], [2.14, 7.77, 10.43], [2.14, 9.35, 12.34], [4.28, 6.85, 12.82], [0.0, 10.15, 13.29], [2.14, 5.94, 15.16], [2.12, 9.19, 15.72], [0.01, 6.73, 16.15], [0.03, 8.25, 18.22], [2.17, 5.8, 18.47], [2.25, 9.3, 18.92], [1.0, 4.94, 31.59], [3.14, 6.39, 31.58], [3.14, 4.94, 29.48], [1.0, 6.39, 29.51], [1.0, 4.94, 27.4], [3.14, 6.39, 27.38], [3.16, 4.94, 25.24], [1.01, 6.39, 25.29], [1.03, 4.93, 23.18], [3.15, 6.4, 23.11], [3.21, 4.9, 20.97], [0.99, 6.43, 21.2], [1.0, 7.84, 31.59], [3.14, 9.29, 31.58], [3.14, 7.84, 29.48], [1.0, 9.29, 29.51], [1.0, 7.84, 27.4], [3.14, 9.29, 27.38], [3.15, 7.84, 25.25], [1.0, 9.29, 25.3], [1.01, 7.85, 23.2], [3.13, 9.27, 23.09], [3.14, 7.81, 20.88], [0.93, 9.28, 21.14], [1.0, 10.74, 31.59], [3.14, 0.59, 31.58], [3.14, 10.74, 29.48], [1.0, 0.59, 29.51], [1.0, 10.74, 27.4], [3.14, 0.59, 27.38], [3.13, 10.73, 25.24], [0.99, 0.59, 25.29], [0.97, 10.73, 23.19], [3.13, 0.6, 23.12], [3.09, 10.72, 20.97], [1.01, 0.62, 21.22], [1.0, 2.04, 31.59], [3.14, 3.49, 31.58], [3.14, 2.04, 29.48], [1.0, 3.49, 29.51], [1.0, 2.04, 27.4], [3.14, 3.49, 27.38], [3.14, 2.04, 25.26], [1.01, 3.5, 25.3], [1.0, 2.05, 23.21], [3.15, 3.47, 23.1], [3.15, 2.0, 20.86], [1.08, 3.46, 21.16]], "largest_force_eV_per_A": 0.077}, "run_times": ["structure search with the learned potential PET-MAD and D3 (78 atoms): 102 s on 16 vCPUs (AMD EPYC).", "r²SCAN+rVV10 relaxation of a slab in our DFT code, 3 runs (30 to 78 atoms): 57 to 378 s each on 16 vCPUs (AMD EPYC, Intel Xeon).", "r²SCAN+rVV10 single point of a slab in our DFT code, 3 runs (30 to 78 atoms): 29 to 143 s each on 16 vCPUs (AMD EPYC)."]}